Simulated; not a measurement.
{"formula": "Bi2PdZrO6", "space_group": "C2", "property": "electric field gradients and quadrupole couplings", "method": {"name": "r²SCAN", "program": "dft", "known_error": "In our tests on 74 crystals, 83 quadrupole couplings of various elements lay typically 10% from the measured ones, and within 25% four times in five, though small ones can be far off."}, "notes": ["The gradients are for atoms at rest. Vzz is the tensor's principal value of largest size. A coupling is the size of eQVzz/h, for the isotope's tabulated quadrupole moment Q (Stone, IAEA, INDC(NDS)-0833, 2021, and for Bi arXiv:2503.19488). A site's number counts its element's sites in the structure's order. The gradients are calculated with harder PAW data than usual, which can change the gradients at elements other than Bi by about a tenth.", "Spin–orbit coupling is left out, which can move the gradients at and beside Bi. In our tests it moved some heavy elements' by next to nothing, and Bi's in Bi₂Se₃ by over half.", "The remaining notes are on the crystal's structure and ground state.", "In our tests on compounds of Rh, Ir, Pd, Pt or Au with oxygen or a halogen, the gap in r²SCAN was typically 30 to 50% narrower than HSE06's, which may itself be too wide."], "caution": "Some of these results are doubtful; see the notes after them.", "structure": {"cell": {"a": 10.788, "b": 5.558, "c": 5.013, "beta": 109.64}, "sites": [["Bi", "4c", 0.2418, 0, 0.7317], ["Pd", "2a", 0, 0.9525, 0], ["Zr", "2b", 0, 0.4407, 0.5], ["O", "4c", 0.0864, 0.6979, 0.3004], ["O", "4c", 0.0894, 0.1953, 0.3003], ["O", "4c", 0.181, 0.3901, 0.813]], "relaxed_in": "r²SCAN", "starting_structure": "a calculated one from the Alexandria database"}, "values": {"sites": {"Bi": {"Vzz_1e21_V_per_m2": 20.1, "asymmetry": 0.85, "Vzz_axis": "at 77° to its shortest bond (to O)", "isotope": "209Bi", "quadrupole_coupling_size_MHz": 205, "highest_NQR_line_MHz": 32.0}, "Pd": {"Vzz_1e21_V_per_m2": null}, "Zr": {"Vzz_1e21_V_per_m2": -7.04, "asymmetry": 0.87, "isotope": "91Zr", "quadrupole_coupling_size_MHz": 30.0, "highest_NQR_line_MHz": 8.09}, "O1": {"Vzz_1e21_V_per_m2": 7.27, "asymmetry": 0.91, "isotope": "17O", "quadrupole_coupling_size_MHz": 4.5, "highest_NQR_line_MHz": 1.21}, "O2": {"Vzz_1e21_V_per_m2": 7.88, "asymmetry": 0.33, "isotope": "17O", "quadrupole_coupling_size_MHz": 4.88, "highest_NQR_line_MHz": 1.43}, "O3": {"Vzz_1e21_V_per_m2": 4.91, "asymmetry": 0.75, "isotope": "17O", "quadrupole_coupling_size_MHz": 3.04, "highest_NQR_line_MHz": 0.837}}}, "ground_state": {"method": "r²SCAN", "program": "dft", "energy_above_hull_meV_per_atom": 109, "magnetic_order": "none"}, "notes_on_the_results": {"notes": ["In 10²¹ V/m², Vzz comes out as −7.6 (asymmetry 0.26) at Pd. That isn't given as a value, since it's what is left of large parts that cancel, on which our codes have disagreed.", "By Löwdin's projections, Bi's p orbital along the axis of Vzz holds 0.53 electrons, and the two across it 0.56 each on average. These counts move charge from anions to cations, so they compare only between sites with like neighbours, and to about 0.03 electron. In our tests an imbalance of under 0.2 electron followed the gradient poorly.", "Where the asymmetry is near 1, Vzz's sign and axis say little."]}, "run_times": {"this_property": ["r²SCAN single point with electric field gradients (10 atoms, 270 k-points, 800 eV cutoff): 47 s on 4 vCPUs (AMD EPYC).", "r²SCAN single point (10 atoms, 270 k-points): 22 s on 4 vCPUs (AMD EPYC).", "Together these used 4.6 vCPU-minutes."]}}